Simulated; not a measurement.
{"material": "CuSn with Pb on 2 of 10 Sn sites", "family": "alloyed compounds of solder joints and wire bonds", "design": {"compound": "CuSn", "pad_additive": "none", "pad_percent": 30, "solder_additive": "Pb", "solder_percent": 20}, "formula": "Cu5Sn4Pb", "started_from": "a structure of the plain compound from a list of calculated crystals, which a learned potential may have relaxed", "space_group_of_that_start": "P6_3/mmc", "method": "r²SCAN, at 0 K, with the cell and atoms relaxed and without spin–orbit coupling", "check_against_measurements": {"summary": "For plain compounds the change of volume passed its check against diffraction, where differences between two missed by 1.6 percentage points (root mean square, 106 crystals), or 2.1 for those of Fe and Co (19). So did an additive's effect on it in alloys without Fe or Co, missing by 0.8 in 10 series. The heat was compared with calorimetry on 52 crystals, and on 11 additions, whose effects it missed by 3.7 kJ for each mole of atoms, against a bar of 2.5, and the energy above rivals is unchecked.", "properties": {"change of volume": {"bar": "missed, with an error in an additive's effect of 1.01 percentage points in alloys with Fe or Co, the only ones that missed, against a bar of 1 and 1.7 for predicting no change", "least_change_taken_as_resolved": "2.2 percentage points"}, "heat of reaction": {"bar": "missed, with an error in a change of 11 kJ for each mole of atoms, against a bar of 8 and 27 for predicting no change", "least_change_taken_as_resolved": "11.1 kJ/mol of atoms"}}}, "warnings": "The compound is in the lowest of the ordered structures that were tried, which isn't always the one that is known, and it may form only when hot or under pressure. Most measured compounds of Cu, Ni, Fe and Co give out more heat than is calculated, so a positive heat needn't mean that one doesn't form. The rivals are the elements and a list of binary compounds, calculated in the same way, with no solid solutions or ternary compounds. Phonons aren't tested.", "volume_change_on_forming_from_the_solid_elements_percent": -4.25, "heat_of_formation_kJ_per_mole_of_atoms": -0.83, "energy_above_its_rivals_kJ_per_mole_of_atoms": 3.17, "rivals_lowest_mixture_by_shares_of_the_atoms": {"Cu": 0.1, "Pb": 0.1, "CuSn": 0.8}, "largest_move_of_an_atom_on_relaxing_angstrom": 0.09, "largest_strain_of_the_cells_shape_percent": 0.4, "passes_the_test_of_stability": true, "test_of_stability": "On relaxing, no atom moves by over 0.6 Å and the cell's shape strains by at most 12%. The crystal also lies at most 5 kJ for each mole of atoms above its rivals, or, if the compound without additives already lies above its own rivals, at most 5 kJ more than that.", "volume_cubic_angstrom_per_atom": 19.017, "density_g_per_cm3": 8.73, "structure_before_relaxing": {"cell_angstrom": [[8.048, -3.6105, 0.0], [8.048, 3.6105, 0.0], [-0.0506, 0.0, 6.5606]], "symbols": ["Cu", "Cu", "Pb", "Sn", "Cu", "Cu", "Sn", "Pb", "Cu", "Cu", "Sn", "Sn", "Cu", "Cu", "Sn", "Sn", "Cu", "Cu", "Sn", "Sn"], "fractional_positions": [[0.3, 0.8, 0.9], [0.4, 0.9, 0.2], [0.41667, 0.58333, 0.25], [0.18333, 0.01667, 0.55], [0.7, 0.2, 0.1], [0.8, 0.3, 0.4], [0.81667, 0.98333, 0.45], [0.58333, 0.41667, 0.75], [0.9, 0.4, 0.7], [0.0, 0.5, 0.0], [0.01667, 0.18333, 0.05], [0.78333, 0.61667, 0.35], [0.1, 0.6, 0.3], [0.2, 0.7, 0.6], [0.21667, 0.38333, 0.65], [0.98333, 0.81667, 0.95], [0.5, -0.0, 0.5], [0.6, 0.1, 0.8], [0.61667, 0.78333, 0.85], [0.38333, 0.21667, 0.15]]}, "structure_after_relaxing": {"cell_angstrom": [[8.0276, -3.6214, -0.0108], [8.0276, 3.6214, -0.0108], [-0.0598, 0.0, 6.5415]], "symbols": ["Cu", "Cu", "Pb", "Sn", "Cu", "Cu", "Sn", "Pb", "Cu", "Cu", "Sn", "Sn", "Cu", "Cu", "Sn", "Sn", "Cu", "Cu", "Sn", "Sn"], "fractional_positions": [[0.2916, 0.81238, 0.89539], [0.39875, 0.90867, 0.19514], [0.41548, 0.58452, 0.25], [0.18515, 0.01692, 0.54716], [0.7084, 0.18762, 0.10461], [0.81238, 0.2916, 0.39539], [0.81485, 0.98308, 0.45284], [0.58452, 0.41548, 0.75], [0.90867, 0.39875, 0.69514], [-0.0, 0.5, 0.0], [0.01692, 0.18515, 0.04716], [0.77926, 0.61824, 0.34891], [0.09133, 0.60125, 0.30486], [0.18762, 0.7084, 0.60461], [0.22074, 0.38176, 0.65109], [0.98308, 0.81485, 0.95284], [0.5, 0.0, 0.5], [0.60125, 0.09133, 0.80486], [0.61824, 0.77926, 0.84891], [0.38176, 0.22074, 0.15109]]}, "additives_sites": "One ordered arrangement, the lowest that the learned potential PET-MAD found on relaxing candidates. It also gave the starting volume.", "unused_percentage": "Where the design's additive is \"none\", nothing is added, and the percentage beside it has no effect.", "run_times": ["search of arrangements with the learned potential PET-MAD (20 atoms): 40 s on 16 vCPUs (AMD EPYC).", "r²SCAN relaxation of the cell, 2 runs (20 atoms): 237 to 374 s each on 16 vCPUs (AMD EPYC).", "r²SCAN bands in the DFT code (20 atoms): 49 s on 16 vCPUs (AMD EPYC)."]}